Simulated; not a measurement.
{"formula": "Sr2Ir(OH)8", "space_group": "P2_1/c", "property": "relaxed structure and formation energy", "method": {"name": "r²SCAN", "program": "The DFT code, and the DFT code for spin–orbit coupling, in r²SCAN's locally collinear form", "known_error": "On oxides and halides in our tests, it missed measured formation enthalpies by 0.07 eV per atom and volumes by 1% on average. Its competing phases and elements may have used any of our builds. Put on one zero, their energies agreed within 0.13 meV per atom in nine of ten, but about one magnetic run in fifty ended in another state."}, "notes": ["The values with spin–orbit coupling rest on a further run, with no atom moved and the spins started along c. All the others leave it out.", "The hull is built from a list of measured and predicted phases of these elements, in the same method. Most of those were relaxed by a learned potential and then loosely by DFT, which in a few left the potential's cell as it was.", "In our tests the cohesive energies of 22 transition metals missed by 0.4 eV per atom on average, and a compound carries its elements' errors in proportion.", "The formation energy leaves out zero-point energy, which matters with so much hydrogen.", "A label such as O1 counts that element's sites, in the structure's order.", "The formation energy is relative to fcc Sr (ferromagnetic in r²SCAN, unlike the real metal; the moments lower that metal by about 8 meV per Sr atom), fcc Ir, O₂ molecules and H₂ molecules.", "Our list of phases has no other structure of this formula, so none was compared.", "The magnetic orders were compared without spin–orbit coupling, which is strong on Ir, and can change which is lowest.", "r²SCAN can choose the wrong magnetic order, or give one to a crystal that really has none."], "caution": "Some of these results are doubtful; see the notes after them.", "structure": {"cell": {"a": 5.966, "b": 11.012, "c": 5.955, "beta": 112.73}, "sites": [["Sr", "4e", 0.2768, 0.1263, 0.6065], ["Ir", "2a", 0, 0, 0], ["O", "4e", 0.0224, 0.1695, 0.8758], ["O", "4e", 0.1144, 0.5629, 0.2495], ["O", "4e", 0.3485, 0.0272, 0.2324], ["O", "4e", 0.4388, 0.7299, 0.4715], ["H", "4e", 0.1393, 0.695, 0.734], ["H", "4e", 0.2395, 0.6259, 0.3346], ["H", "4e", 0.3611, 0.7406, 0.0761], ["H", "4e", 0.411, 0.0912, 0.1607]], "relaxed_in": "r²SCAN", "before_relaxation": {"source": "a measured one from the Crystallography Open Database", "space_group": "P2_1/c", "cell": {"a": 5.966, "b": 10.992, "c": 6.01, "beta": 112.9}, "sites": [["Sr", "4e", 0.2736, 0.1276, 0.6049], ["Ir", "2a", 0, 0, 0], ["O", "4e", 0.0195, 0.1686, 0.8744], ["O", "4e", 0.1163, 0.562, 0.2505], ["O", "4e", 0.3458, 0.025, 0.2378], ["O", "4e", 0.446, 0.7289, 0.4804], ["H", "4e", 0.12, 0.699, 0.676], ["H", "4e", 0.225, 0.612, 0.327], ["H", "4e", 0.367, 0.735, 0.052], ["H", "4e", 0.422, 0.073, 0.183]]}}, "values": {"formation_energy_eV_per_atom": -1.531, "energy_above_hull_meV_per_atom": 0, "cohesive_energy_eV_per_atom": 4.27, "band_gap_eV": 0.75, "gap_is_direct": false, "least_direct_gap_eV": 0.77, "density_g_per_cm3": 4.63, "volume_Å3_per_atom": 9.5, "magnetic_order": "ferromagnetic", "kind_of_order_is_decided_in_this_method": false, "net_moment_μB_per_formula_unit": 1.0, "formation_energy_with_spin_orbit_eV_per_atom": -1.538, "band_gap_with_spin_orbit_eV": 0.79, "dimensions_of_bonding": 3, "is_polar": false, "nearest_neighbours_Å": {"O–H": 0.97, "Ir–O": 1.99, "Sr–O": 2.49}, "neighbours": {"Sr": "8 O at 2.49 to 2.76 Å [distorted SrO₈ triangular dodecahedron]", "Ir": "6 O (2 at 1.99 and 4 at 2.03 Å) [IrO₆ octahedron, angles 85 to 95°]", "O1, O2 and O3": "1 H at 0.97 to 1.00 Å, 1 Ir at 1.99 to 2.03 Å and 2 Sr at 2.57 to 2.76 Å", "O4": "1 H at 0.97 Å and 2 Sr at 2.49 and 2.68 Å (Sr–O–Sr 102°)", "H1": "1 O at 0.97 Å, facing 1 O at 1.98 Å (O–H···O 170°)", "H2": "1 O at 1.00 Å, facing 1 O at 1.62 Å (O–H···O 179°)", "H3 and H4": "1 O at 0.97 Å, facing 1 O at 2.07 to 2.22 Å (O–H···O 138 to 176°)"}, "shortest_distances_of_other_pairs_Å": {"Sr–Ir": 3.62}, "lowest_mixture_of_other_formulas": [{"formula": "Sr(OH)2·H2O", "space_group": "Pmc2_1", "share_of_atoms": 0.842, "formation_energy_eV_per_atom": -1.638, "structure_is_from": "the Materials Project"}, {"formula": "IrO2", "space_group": "P4_2/mnm", "share_of_atoms": 0.158, "formation_energy_eV_per_atom": -0.949, "structure_is_from": "the Materials Project"}], "energy_above_that_mixture_meV_per_atom": -2}, "measured": ["Measured at an unlisted temperature: a = 5.966 Å, b = 10.992 Å, c = 6.010 Å and β = 112.90° (Sardar et al., Chemical Science, 2011; COD 1515602). The relaxed volume is 0.6% smaller. In the measured cell, the relaxed fractional coordinates put every atom but H within 0.06 Å of its measured place, and every H within 0.33 Å. A measured place of H is often rough, above all where it was found with X-rays, which hardly see H and put it too near the atom that it is bonded to.", "Measured: volume 9.55 Å³/atom (296 K, diffraction)."], "notes_on_the_results": {"notes": ["DFT reaches this structure both by itself and after a learned potential has taken the relaxation's first steps. No distortion of lower symmetry was looked for, except any that an order of spins or orbitals brings, so the crystal may be unstable against one.", "Another state ties with parallel spins, which are shown by convention.", "The lowest orders that were compared lie within 1 meV per magnetic atom of each other, so in this method the crystal would order only below about 10 K, if at all, unless other pairs of spins couple more strongly.", "Through its 8 O, Sr shares edges with 4 Sr and 2 Ir, and corners with 2 Ir. Through its 6 O, Ir shares edges with 4 Sr, and corners with 4 Sr.", "The relaxed crystal is itself among the listed phases, and the Materials Project or the COD lists a sample in its space group.", "The magnetic order is undecided, since the lowest states are too close to rank with confidence.", "The gap depends on the order: in r²SCAN and on the same k-points, another state, with opposed spins and no net moment, has a gap that is 0.06 eV wider.", "The band gap is indirect, from the zone-boundary point k = (0.5, 0.5, −0.5) to the zone-boundary point k = (0, 0.5, 0.5). Both edges of the gap belong to the minority spin. The least direct gap within one spin lies at a point near k = (0.02, 0, −0.4). Here k is in the reciprocal axes of the conventional cell.", "Without a U, the gap in r²SCAN of a compound with moments on an open d shell can be several times too narrow.", "The two runs' gaps are 0.81 eV with the coupling and 0.77 eV without it, and the gap that is given adds that change to the ground state's own. With the coupling, single spins ended up to 86° from their starting order and axis, so its changes include that.", "With spin–orbit coupling, Ir's spin density can point many ways within each atom, and r²SCAN has no unique form for that. The run with it takes the locally collinear form, which follows the spin's direction at each point. The gap and Ir's spin can depend strongly on that choice, and on the code. The projected form, which is the DFT code's default and takes only the spin along one axis, tends to give narrower gaps, and the multicollinear form wider ones. None is known to be the most accurate. We haven't tested this form's energies or densities of states against another code."]}, "run_times": {"relaxation_and_ground_state": ["The learned potential PET-MAD, first guess at the structure, which DFT may not use (38 atoms): 24 s on 4 vCPUs (AMD EPYC).", "r²SCAN single point, 18 runs: from 7 s (38 atoms, 40 k-points, light settings) to 49 s (76 atoms, 60 k-points, spin-polarised) on 16 vCPUs (AMD EPYC), summing to 5.7 min.", "r²SCAN relaxation, 2 runs (38 atoms, spin-polarised, 7 steps): 25 s (32 k-points) and 31 s (60 k-points) on 16 vCPUs (AMD EPYC).", "r²SCAN single point with band energies, 2 runs (38 atoms, 120 k-points, spin-polarised): 33 s (bands at 49 k-points) and 63 s (bands at 127 k-points) on 16 vCPUs (AMD EPYC).", "r²SCAN single point with band energies (38 atoms, 40 k-points, bands at 22 k-points, spin-polarised): 61 s on 16 vCPUs (Intel Xeon).", "r²SCAN+SOC single point with band energies (38 atoms, 40 k-points, bands at 22 k-points, with a search for the band edges over many further k-points): 6.5 min on 16 vCPUs (Intel Xeon).", "Together these used 4.2 vCPU-hours."]}}